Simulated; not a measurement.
{"formula": "CaCu2GaF8", "space_group": "C2/m", "property": "surface energy and work function", "of": {"face": "(1 1 0)", "termination": "Cu, with F at 0.79 Å beneath it as cut"}, "method": {"name": "r²SCAN on a slab", "program": "dft", "known_error": "In our r²SCAN tests on four faces of Fe and Ni, work functions were 0.25 to 1.0 eV too low, and Fe's mean surface energy matched measurement; other magnets' are untested."}, "notes": ["The slab was started in the crystal's magnetic order, and no other was tried at the face.", "The surface stress is rough: in our test on one face of a metal, it went from 0.8 to 1.9 N/m with the mesh and the thickness.", "The moments are sizes, for each element's outermost atoms, however deep those lie. Each is within a sphere whose radius is about 0.4 of its atom's shortest bond, so a change in that bond at the face changes the value by that alone.", "The cut parts a slightly buckled plane of atoms, and a face that ends in the whole plane can have very different values.", "The slab is bare and stoichiometric. A learned potential (PET-OMat) chose its cut and starting positions, from which r²SCAN relaxed it. A reconstruction may have been missed, and no other thickness was tried.", "The remaining notes are on the crystal's structure and ground state.", "Without a U, r²SCAN can turn an insulating oxide or halide with moments into a metal.", "r²SCAN can give a metal moments that are too large, or that the real one lacks, and can choose the wrong order."], "caution": "The crystal's structure or ground state is in some doubt; see the notes after the results.", "structure": {"cell": {"a": 6.893, "b": 6.727, "c": 6.633, "beta": 95.32}, "sites": [["Ca", "2a", 0, 0, 0], ["Cu", "4i", 0.4836, 0, 0.7425], ["Ga", "2c", 0, 0, 0.5], ["F", "4i", 0.2755, 0, 0.518], ["F", "4i", 0.3186, 0, 0.0277], ["F", "8j", 0.0042, 0.1909, 0.7129]], "relaxed_in": "r²SCAN", "starting_structure": "a calculated one from the Alexandria database", "slab": {"atoms": 36, "thickness_A": 14.4, "surface_cell": {"a": 4.82, "b": 6.63, "gamma": 93.8}}}, "values": {"surface_energy_J_per_m2": 0.5, "work_function_eV": 5.22, "tensile_surface_stress_averaged_over_directions_N_per_m": -0.2, "outer_atoms_move_out_from_slab_middle_A": {"Cu": -0.85}, "moment_within_spheres_of_topmost_atoms_μB": {"Cu": 0.26}, "their_moment_within_spheres_in_the_crystal_μB": {"Cu": 0.43}}, "ground_state": {"method": "r²SCAN", "program": "dft", "energy_above_hull_meV_per_atom": 83, "magnetic_order": "ferromagnetic", "kind_of_order_is_decided_in_this_method": false}, "notes_on_the_results": {"notes": ["The cut breaks 12.6 Cu–F (1.95 to 2.09 Å) bonds per nm², besides 6.3 Cu–F (2.51 Å) contacts, for the two new faces together.", "The remaining notes are on the crystal's structure and ground state.", "The magnetic order is undecided, since the lowest states are too close to rank with confidence.", "The ground state's Fermi level lies about 0.2 eV above a gap of about 0.7 eV, with 1 electron between them for every 12 atoms, and about 0.1 eV below a gap of about 1.4 eV, with 1 hole between them for every 12 atoms."]}, "run_times": {"this_property": ["The learned potential PET-OMat, first guess at the structure, which DFT may not use (12 atoms): 9 s on 4 vCPUs (AMD EPYC).", "The learned potential PET-OMat, screening and relaxations of candidate slabs, 3 runs (at most 96 atoms): from 3.5 min (1 face) to 9.9 min (13 faces) on 16 vCPUs (AMD EPYC), summing to 17 min.", "r²SCAN relaxation in a fixed cell, 3 runs (spin-polarised, cell with vacuum): from 1.9 min (36 atoms, 48 k-points, 6 steps) to 4.9 min (72 atoms, 20 k-points, 7 steps) on 16 vCPUs, summing to 9.7 min.", "r²SCAN single point, 6 runs (spin-polarised): from 50 s (12 atoms, 1,512 k-points) to 3.3 min (72 atoms, 42 k-points, cell with vacuum) on 16 vCPUs, summing to 13 min.", "Together these used 11 vCPU-hours.", "These runs were for 3 cuts of its faces together."]}}